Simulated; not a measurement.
{"formula": "SrMo2O5(SeO3)2", "space_group": "P-1", "property": "electronic permittivity and Born charges", "method": {"name": "HSE06 perturbation theory, with the ions held, on the structure from r²SCAN+rVV10", "program": "dft", "known_error": "In our tests of HSE06 on 19 crystals without moments, the electronic permittivity was typically 2% from the measured one, and at worst 35% too low."}, "notes": ["The indices and the reflectance, at normal incidence, hold well below the gap and above the vibrations, and the polarisability is by Clausius and Mossotti's relation. A single permittivity is a mean over directions, and the single index and the reflectance follow from the mean electronic permittivity. The principal indices are listed lowest first, and the birefringence is their spread.", "Tensors have x along a and y in the plane of a and b, and a Born tensor is that of the atom at its site's listed position, with a row for each direction of the field. An element's sites are numbered in the structure's order.", "The structure's stability wasn't tested in HSE06.", "The remaining notes are on the crystal's structure and ground state.", "The gap in r²SCAN+rVV10 is typically 20 to 30% too narrow, by our tests."], "structure": {"cell": {"a": 7.782, "b": 8.14, "c": 8.801, "alpha": 83.16, "beta": 65.33, "gamma": 66.4}, "sites": [["Sr", "2i", 0.0748, 0.2241, 0.4748], ["Mo", "2i", 0.2232, 0.9664, 0.0503], ["Mo", "2i", 0.2301, 0.3736, 0.8031], ["Se", "2i", 0.256, 0.5508, 0.1455], ["Se", "2i", 0.2687, 0.7699, 0.6843], ["O", "2i", 0.0984, 0.5217, 0.0647], ["O", "2i", 0.1063, 0.9027, 0.8713], ["O", "2i", 0.1199, 0.7809, 0.1948], ["O", "2i", 0.14, 0.6293, 0.7153], ["O", "2i", 0.1703, 0.4846, 0.3384], ["O", "2i", 0.1864, 0.8967, 0.5476], ["O", "2i", 0.2335, 0.1691, 0.9248], ["O", "2i", 0.2598, 0.0296, 0.2091], ["O", "2i", 0.2769, 0.2803, 0.6176], ["O", "2i", 0.4506, 0.802, 0.9293], ["O", "2i", 0.4537, 0.3881, 0.7779]], "relaxed_in": "r²SCAN+rVV10", "starting_structure": "a measured one from the Crystallography Open Database"}, "values": {"electronic_permittivity": 3.62, "refractive_index": 1.9, "principal_refractive_indices": [1.767, 1.875, 2.055], "birefringence": 0.288, "reflectance_below_the_gap": 0.097, "electronic_polarisability_Å3_per_formula_unit": 25.8, "electronic_permittivity_tensor": [[3.33, 0.26, 0.12], [0.26, 4.09, -0.25], [0.12, -0.25, 3.44]], "born_charges_e": [{"site": "Sr", "mean": 2.86, "tensor": [[2.38, 0.27, 0.44], [0.19, 2.64, -0.06], [0.63, -0.07, 3.55]]}, {"site": "Mo1", "mean": 5.53, "tensor": [[4.2, 0.66, -0.01], [0.69, 7.64, -1.43], [-0.06, -0.77, 4.75]]}, {"site": "Mo2", "mean": 5.65, "tensor": [[4.94, 0.97, -0.17], [0.74, 7.16, -1.73], [0.34, -1.19, 4.83]]}, {"site": "Se1", "mean": 3.33, "tensor": [[3.67, 0.48, 1.1], [0.28, 3.93, 0.13], [0.48, -0.36, 2.39]]}, {"site": "Se2", "mean": 2.79, "tensor": [[1.59, 0.44, 0.13], [0.93, 3.36, 0.36], [0.09, -0.08, 3.41]]}, {"site": "O1", "mean": -2.12, "tensor": [[-3.47, 0.08, -0.19], [-0.38, -1.3, -0.59], [-0.57, -0.25, -1.58]]}, {"site": "O2", "mean": -2.02, "tensor": [[-1.74, -0.01, -0.47], [0.36, -1.93, -1.18], [0.31, -1.0, -2.39]]}, {"site": "O3", "mean": -2.01, "tensor": [[-1.1, -1.01, 0.25], [-0.5, -3.67, 0.53], [0.23, 0.64, -1.27]]}, {"site": "O4", "mean": -1.89, "tensor": [[-1.2, -0.51, 0.09], [-1.14, -3.42, 0.96], [0.02, 0.63, -1.05]]}, {"site": "O5", "mean": -1.66, "tensor": [[-1.04, -0.01, -0.27], [-0.31, -1.58, 0.75], [0.32, 0.41, -2.36]]}, {"site": "O6", "mean": -1.53, "tensor": [[-0.98, 0.05, -0.11], [0.36, -1.76, 0.49], [-0.81, 0.98, -1.85]]}, {"site": "O7", "mean": -2.84, "tensor": [[-0.8, -0.77, 0.48], [-0.76, -5.58, 3.06], [0.42, 2.61, -2.13]]}, {"site": "O8", "mean": -1.49, "tensor": [[-1.23, -0.48, -0.88], [-0.37, -1.04, -0.27], [-0.85, -0.48, -2.19]]}, {"site": "O9", "mean": -1.61, "tensor": [[-1.25, -0.42, -0.82], [-0.24, -1.1, -0.2], [-0.96, -0.59, -2.49]]}, {"site": "O10", "mean": -1.49, "tensor": [[-1.02, 0.59, 0.4], [0.66, -2.41, -0.94], [0.31, -0.58, -1.02]]}, {"site": "O11", "mean": -1.5, "tensor": [[-2.96, -0.35, 0.02], [-0.5, -0.95, 0.13], [0.1, 0.11, -0.59]]}]}, "ground_state": {"method": "r²SCAN+rVV10", "program": "dft", "energy_above_hull_meV_per_atom": 0, "magnetic_order": "none"}, "notes_on_the_results": {"notes": ["Light that passes straight through the layers has indices of 1.872 and 2.054, which differ by 0.183."]}, "run_times": {"this_property": ["HSE06 single point (32 atoms, 12 k-points): 25 s on 16 vCPUs (AMD EPYC).", "HSE06 DFPT permittivity and Born charges with their ground state (32 atoms, 12 k-points, further k-points of its own for the field's response): 1.8 min on 32 vCPUs (AMD EPYC).", "Together these used 64 vCPU-minutes."]}}